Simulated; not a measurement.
{"formula": "YScAu6", "space_group": "C2/m", "property": "optical response and colour of a metal", "method": {"name": "r²SCAN", "program": "dft", "known_error": "In our tests on 21 metals, its reflectance near 633 nm missed the measured one by 4 percentage points in the median, but by 19 to 28 in copper, TiN and AuAl₂, and in an earlier test by 38 in VN."}, "notes": ["The spectrum is that of independent particles, without local fields or spin–orbit coupling. The free electrons' damping isn't calculated, but taken as 0.1 eV. The transitions between bands are smeared by 0.1 eV, and their lifetimes, which would smooth peaks and dips, are left out.", "A reflectance is a flat surface's at normal incidence, and the colour is that of its mirror reflection in daylight. They and ε are means over polarisations. The film is free-standing and has that mean ε, and the sunlight is AM1.5G. The sphere is far smaller than the wavelength, and a value for a range is a mean over photon energy.", "r²SCAN puts the filled d bands of Au too high, so any transitions from them begin too low, in a true metal by some tenths of an eV.", "The lowest plasmon is taken as the first energy at which ε₁ rises through zero with an ε₂ under 2, or under 5 if that zero is sharp. The strongest peak of energy loss can lie far higher. Over 8 eV ε₁ often grazes zero, so the plasmon can be many eV wide, and another zero could have counted. Its energy hasn't been tested against measurement."], "caution": "The crystal's structure or ground state is in some doubt; see the notes after the results.", "structure": {"cell": {"a": 9.077, "b": 4.359, "c": 8.706, "beta": 118.35}, "sites": [["Y", "2a", 0, 0, 0], ["Sc", "2c", 0, 0, 0.5], ["Au", "4i", 0.2467, 0, 0.8607], ["Au", "4i", 0.2524, 0, 0.3844], ["Au", "4i", 0.4935, 0, 0.2522]], "relaxed_in": "r²SCAN", "starting_structure": "a calculated one from the Alexandria database"}, "values": {"unscreened_plasma_energy_of_free_electrons_eV": 5.46, "least_unscreened_plasma_energy_over_polarisations_eV": 4.94, "polarisation_of_plasmon_and_onset": "in the direction in which the crystal conducts best", "lowest_plasmon_eV": 11.41, "interband_onset_eV": null, "reflectance_percent": {"450 nm": 40, "550 nm": 51, "633 nm": 56, "650 nm": 58}, "permittivity_at_633_nm": {"ε1": -3.4, "ε2": 10}, "interband_ε2": {"0.5 eV": 68, "0.75 eV": 45, "1 eV": 33, "1.25 eV": 22, "1.5 eV": 11, "2 eV": 10, "3 eV": 8.8, "5 eV": 8.3}, "plasmonic_quality_−ε1/ε2_at_633_nm": 0.34, "colour_CIELAB": {"L*": 76, "a*": 0, "b*": 11, "C*": 11}, "sunlight_absorbed_by_an_opaque_piece_percent": 36, "daylight_through_a_10_nm_film_percent": 38, "width_of_hyperbolic_range_eV": 0.0, "absorption_of_a_small_sphere_in_water_um2_per_um3": {"400 to 700 nm": 25, "700 to 1350 nm": 5.1}, "mean_interband_ε2_from_800_to_2500_nm": 34}, "ground_state": {"method": "r²SCAN", "program": "dft", "energy_above_hull_meV_per_atom": 58, "magnetic_order": "none"}, "notes_on_the_results": {"notes": ["The free electrons' plasma energy is 5.46 eV (5.8 along b, 5.6 at 9° from c and 4.9 nearly perpendicular to the bc plane). The plasmon is given for light polarised in the direction in which the crystal conducts best. That polarisation's ε₁ first rises through zero at 2.94 eV, but with an ε₂ of 7.7 that is too damped to count as a plasmon. The lowest zero that is sharp, or has little loss, is the plasmon at 11.41 eV.", "Up to 8 eV, the mean ε₂ of the transitions between bands has local peaks of 11 at 2.2 eV and 12 at 3.8 eV. For light polarised in the direction in which the crystal conducts best, the ε₂ of the transitions between bands is already over 1 at 0.3 eV, the lowest energy that is looked at, so no onset is given. A clear window, in which it stays under 1 just above the plasmon, is looked for only where the plasmon lies under 5 eV.", "At 633 nm, by axis, ε is −7.1 + 8.6i at 3° from c, −6.8 + 7.9i along b and 3.6 + 14i nearly perpendicular to the bc plane. Depending on the polarisation, the reflectance runs from 44 to 62%, a contrast of 18 points.", "Between 0.5 and 5 eV, a small sphere of it in water absorbs with its most prominent peak at 2.72 eV, where its cross-section for each volume is 30 μm² per μm³ and ε is −1.3 + 7.8i for the polarisation that absorbs most. By 5 eV that cross-section has risen further, to 58. The sphere's plasmon needs ε₁ near −3.5 and a small ε₂.", "From 3.86 eV to 4.97 eV, ε₁ is negative for one polarisation and positive for another, and that is the widest of several such stretches. But to count as hyperbolic it has to be larger in size than ε₂ in both, and no such range is 0.05 eV wide. Within that stretch it comes nearest at 3.94 eV, where ε is −1.7 + 16i nearly perpendicular to the bc plane and 1.1 + 9.7i along b.", "The remaining notes are on the crystal's structure and ground state.", "Another structure of this formula, one from OQMD in space group Pmm2, lies 45 meV per atom below the crystal."]}, "run_times": {"this_property": ["r²SCAN single point with independent-particle optics (8 atoms, 400 k-points, 200-point k-mesh for the optics, 125 bands, k·p interpolation between the k-points): 2.8 min on 4 vCPUs (Intel Xeon)."]}}